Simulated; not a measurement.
{"formula": "ZrPd5Au6", "space_group": "Cmmm", "property": "electric field gradients and quadrupole couplings", "method": {"name": "r²SCAN", "program": "our DFT code", "known_error": "These runs use's own PAW data, which differ from the ground state's."}, "notes": ["The gradients are for atoms at rest. Vzz is the tensor's principal value of largest size. A coupling is the size of eQVzz/h, for the isotope's tabulated quadrupole moment Q (Stone, IAEA, INDC(NDS)-0833, 2021). A site's number counts its element's sites in the structure's order.", "Spin–orbit coupling is left out, which can move the gradients at and beside Au. In our tests it moved some heavy elements' by next to nothing, and Bi's in Bi₂Se₃ by over half."], "caution": "Some of these results are doubtful; see the notes after them.", "values": {"sites": {"Zr": {"Vzz_1e21_V_per_m2": -1.75, "asymmetry": 0.53, "isotope": "91Zr", "quadrupole_coupling_size_MHz": 7.44, "highest_NQR_line_MHz": 2.13}, "Pd1": {"Vzz_1e21_V_per_m2": 0.52, "asymmetry": 0.74, "isotope": "105Pd", "quadrupole_coupling_size_MHz": 8.37, "highest_NQR_line_MHz": 2.31}, "Pd2": {"Vzz_1e21_V_per_m2": -7.18, "asymmetry": 0.17, "isotope": "105Pd", "quadrupole_coupling_size_MHz": 115, "highest_NQR_line_MHz": 34.2}, "Pd3": {"Vzz_1e21_V_per_m2": 0.78, "asymmetry": 0.36, "isotope": "105Pd", "quadrupole_coupling_size_MHz": 12.5, "highest_NQR_line_MHz": 3.66}, "Au1": {"Vzz_1e21_V_per_m2": -6.68, "asymmetry": 0.83, "Vzz_axis": "along b", "isotope": "197Au", "quadrupole_coupling_size_MHz": 88.3, "highest_NQR_line_MHz": 48.9}, "Au2": {"Vzz_1e21_V_per_m2": 7.38, "asymmetry": 0.06, "Vzz_axis": "along its bonds to Pd and Zr", "isotope": "197Au", "quadrupole_coupling_size_MHz": 97.6, "highest_NQR_line_MHz": 48.8}}}, "structure": {"cell": {"a": 4.034, "b": 12.19, "c": 8.083}, "sites": [["Zr", "2a", 0, 0, 0], ["Pd", "2d", 0, 0, 0.5], ["Pd", "4i", 0, 0.3394, 0], ["Pd", "4j", 0, 0.3344, 0.5], ["Au", "4l", 0, 0.5, 0.255], ["Au", "8n", 0, 0.1679, 0.2528]], "relaxed_in": "r²SCAN", "starting_structure": "a calculated one from the Alexandria database"}, "ground_state": {"method": "r²SCAN", "program": "our DFT code", "energy_above_hull_meV_per_atom": 42, "magnetic_order": "none"}, "notes_on_the_results": {"notes": ["By Löwdin's projections in our DFT code, Au1's d orbitals hold 9.64 electrons, and dxy + dx²−y² − (dxz + dyz)/2 − dz² is −0.04, with z along the axis of Vzz; Au2's d orbitals hold 9.68 electrons, and dxy + dx²−y² − (dxz + dyz)/2 − dz² is +0.05, with z along the axis of Vzz. These counts move charge from anions to cations, so they compare only between sites with like neighbours, and to about 0.03 electron. A positive imbalance makes Vzz more positive, but uneven p orbitals, which aren't counted, often outweigh it.", "The gradient at Pd1, Pd2 and Pd3 is what is left of large parts that cancel. In our repeats of gradients over 0.3 × 10²¹ V/m² that passed our other checks, our DFT code's and VASP's sizes differed by over a quarter at 3 of 36 sites of Pd.", "The gradient at Au1 and Au2 is less sure than the known error says. Those of linear gold(I) were 11 to 38% too small, and those of square-planar gold(III) up to 1.9 mm/s off, most of all where the measured one is near zero.", "At Zr, Pd1, Pd2 and Pd3, a coarser mesh of k-points may change the gradient by up to a quarter, or by 0.04 × 10²¹ V/m² where it is small.", "Where the asymmetry is near 1, Vzz's sign and axis say little."]}, "run_times": {"this_property": ["Our DFT code, r²SCAN single point with electric field gradients (12 atoms, 960 k-points): 3.0 min on 4 vCPUs (Intel Xeon).", "Our DFT code, r²SCAN single point with electric field gradients on a coarser k-mesh as a check (12 atoms, 432 k-points): 44 s on 4 vCPUs (Intel Xeon).", "Our DFT code, r²SCAN single point (12 atoms, 432 k-points): 87 s on 4 vCPUs (Intel Xeon).", "Together these used 21 vCPU-minutes."]}}